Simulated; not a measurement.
{"formula": "MgGa2GeO6", "space_group": "C2/c", "property": "electronic permittivity and Born charges", "method": {"name": "HSE06 perturbation theory, with the ions held, on the structure from r²SCAN", "program": "dft", "known_error": "In our tests of HSE06 on 19 crystals without moments, the electronic permittivity was typically 2% from the measured one, and at worst 35% too low."}, "notes": ["The indices and the reflectance, at normal incidence, hold well below the gap and above the vibrations, and the polarisability is by Clausius and Mossotti's relation. A single permittivity is a mean over directions, and the single index and the reflectance follow from the mean electronic permittivity. The principal indices are listed lowest first, and the birefringence is their spread.", "Tensors have x along a and y in the plane of a and b, and a Born tensor is that of the atom at its site's listed position, with a row for each direction of the field. An element's sites are numbered in the structure's order.", "The structure's stability wasn't tested in HSE06.", "The remaining notes are on the crystal's structure and ground state.", "The gap in r²SCAN is typically 20 to 30% too narrow, by our tests."], "structure": {"cell": {"a": 9.076, "b": 10.339, "c": 5.5, "beta": 114.21}, "sites": [["Mg", "4e", 0, 0.0986, 0.25], ["Ga", "8f", 0.1383, 0.4182, 0.1787], ["Ge", "4e", 0, 0.8155, 0.25], ["O", "8f", 0.1076, 0.2434, 0.0726], ["O", "8f", 0.1174, 0.4293, 0.4961], ["O", "8f", 0.1234, 0.0747, 0.6673]], "relaxed_in": "r²SCAN", "starting_structure": "a calculated one from the Alexandria database"}, "values": {"electronic_permittivity": 3.13, "refractive_index": 1.77, "principal_refractive_indices": [1.763, 1.767, 1.78], "birefringence": 0.017, "reflectance_below_the_gap": 0.077, "electronic_polarisability_Å3_per_formula_unit": 11.7, "electronic_permittivity_tensor": [[3.13, 0, -0.01], [0, 3.11, 0], [-0.01, 0, 3.17]], "born_charges_e": [{"site": "Mg", "mean": 2.19, "tensor": [[1.92, 0, -0.13], [0, 2.31, 0], [-0.16, 0, 2.35]]}, {"site": "Ga", "mean": 2.95, "tensor": [[3.35, 0.07, 0.23], [-0.34, 2.73, -0.01], [0.02, 0.06, 2.77]]}, {"site": "Ge", "mean": 3.17, "tensor": [[3.12, 0, -0.29], [0, 3.2, 0], [0.09, 0, 3.21]]}, {"site": "O1", "mean": -1.8, "tensor": [[-1.36, -0.11, -0.03], [-0.15, -2.16, -0.6], [0, -0.47, -1.87]]}, {"site": "O2", "mean": -1.89, "tensor": [[-2.04, 0.11, 0.09], [0.04, -1.58, -0.37], [0.25, -0.37, -2.06]]}, {"site": "O3", "mean": -1.94, "tensor": [[-2.47, 0.31, -0.08], [0.37, -1.73, -0.09], [-0.23, -0.07, -1.62]]}]}, "ground_state": {"method": "r²SCAN", "program": "dft", "energy_above_hull_meV_per_atom": 126, "magnetic_order": "none"}, "run_times": {"this_property": ["HSE06 single point (20 atoms, 24 k-points): 17 s on 16 vCPUs (Intel Xeon).", "HSE06 DFPT permittivity and Born charges with their ground state (20 atoms, 24 k-points, further k-points of its own for the field's response): 2.7 min on 16 vCPUs (Intel Xeon).", "Together these used 48 vCPU-minutes."]}}